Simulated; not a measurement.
{"formula": "K2BiAuCl6", "space_group": "P1", "property": "relaxed structure and formation energy", "method": {"name": "r²SCAN+rVV10", "program": "dft"}, "notes": ["The values with spin–orbit coupling rest on a further run, with no atom moved. All the others leave it out. In our tests on four compounds of Pb, formation energies lay 0.12 eV per atom below measured enthalpies on average without the coupling, and 0.03 below with it.", "The hull is built from a list of measured and predicted phases of these elements, in the same method. Most of those were relaxed by a learned potential and then loosely by DFT, which in a few left the potential's cell as it was.", "In our tests the cohesive energies of 22 transition metals missed by 0.4 eV per atom on average, and a compound carries its elements' errors in proportion.", "Without spin–orbit coupling, which lowers free atoms of Tl, Pb, Bi and Po, the cohesive energy is too high.", "A label such as K1 counts that element's sites, in the structure's order.", "The formation energy is relative to bcc K, rhombohedral Bi, fcc Au and Cl₂ molecules.", "Without spin–orbit coupling, the gap in r²SCAN+rVV10 of a compound of Pb, Bi or Po can be far wider than the real one, as it is in PbTe and Bi₂Te₃.", "With spin–orbit coupling a gap in r²SCAN+rVV10 is usually too narrow, so it needn't be nearer the real one than the gap without."], "caution": "Some of these results are doubtful; see the notes after them.", "values": {"formation_energy_eV_per_atom": -1.453, "energy_above_hull_meV_per_atom": 86, "cohesive_energy_eV_per_atom": 3.06, "band_gap_eV": 3.59, "gap_is_direct": false, "least_direct_gap_eV": 3.7, "density_g_per_cm3": 3.85, "volume_Å3_per_atom": 30.06, "magnetic_order": "none", "formation_energy_with_spin_orbit_eV_per_atom": -1.404, "band_gap_with_spin_orbit_eV": 2.78, "least_direct_gap_with_spin_orbit_eV": 2.91, "dimensions_of_bonding": 3, "is_polar": true, "nearest_neighbours_Å": {"Au–Cl": 2.28, "Bi–Cl": 2.59, "K–Cl": 3.05}, "neighbours": {"K1": "6 Cl at 3.10 to 3.23 Å", "K2": "6 Cl at 3.05 to 3.35 Å", "Bi": "6 Cl at 2.59 to 2.95 Å [BiCl₆ octahedron, uneven bonds, angles 80 to 98°]", "Au": "3 Cl (2 at 2.28 and 1 at 3.26 Å, the nearest two 173° apart) [AuCl₃, flat, with angles of 81, 95 and 173°; 1 more Cl at 3.42 Å]", "Cl1, Cl3 and Cl4": "1 Bi at 2.59 to 2.69 Å and 2 K at 3.10 to 3.29 Å", "Cl2 and Cl6": "1 Au at 2.28 Å, 1 Bi at 2.91 to 2.95 Å and 2 K at 3.11 to 3.35 Å", "Cl5": "1 Bi at 2.70 Å, 2 K at 3.05 and 3.10 Å and 1 Au at 3.26 Å"}, "shortest_distances_of_other_pairs_Å": {"K–Au": 3.5}, "lowest_mixture_of_other_formulas": [{"formula": "K2BiCl5", "space_group": "Pnma", "share_of_atoms": 0.667, "formation_energy_eV_per_atom": -1.835, "structure_is_from": "Alexandria"}, {"formula": "KAuCl4", "space_group": "P2_1/c", "share_of_atoms": 0.2, "formation_energy_eV_per_atom": -1.166, "structure_is_from": "the Materials Project"}, {"formula": "BiCl3", "space_group": "Cmc2_1", "share_of_atoms": 0.067, "formation_energy_eV_per_atom": -1.23, "structure_is_from": "our own calculations"}, {"formula": "Au", "share_of_atoms": 0.067}], "energy_above_that_mixture_meV_per_atom": 86}, "structure": {"cell": {"a": 7.595, "b": 7.637, "c": 7.354, "alpha": 118.05, "beta": 90.86, "gamma": 121.61}, "sites": [["K", "1a", 0, 0, 0], ["K", "1a", 0.4996, 0.9452, 0.427], ["Bi", "1a", 0.7222, 0.4005, 0.1306], ["Au", "1a", 0.1686, 0.3941, 0.8195], ["Cl", "1a", 0.0575, 0.4912, 0.3591], ["Cl", "1a", 0.3549, 0.2324, 0.7996], ["Cl", "1a", 0.4737, 0.3094, 0.3589], ["Cl", "1a", 0.5666, 0.9239, 0.8578], ["Cl", "1a", 0.8551, 0.8727, 0.3387], ["Cl", "1a", 0.9437, 0.5099, 0.8321]], "relaxed_in": "r²SCAN+rVV10", "before_relaxation": {"source": "a calculated one from the Alexandria database", "space_group": "P1", "cell": {"a": 7.568, "b": 7.805, "c": 8.093, "alpha": 115.63, "beta": 92.09, "gamma": 118.6}, "sites": [["K", "1a", 0, 0, 0], ["K", "1a", 0.4915, 0.951, 0.4401], ["Bi", "1a", 0.6982, 0.3787, 0.0717], ["Au", "1a", 0.1242, 0.3634, 0.7829], ["Cl", "1a", 0.0402, 0.4757, 0.2779], ["Cl", "1a", 0.3136, 0.2022, 0.7712], ["Cl", "1a", 0.465, 0.2562, 0.2782], ["Cl", "1a", 0.5891, 0.9501, 0.8281], ["Cl", "1a", 0.7945, 0.8118, 0.2621], ["Cl", "1a", 0.9042, 0.4906, 0.7892]]}}, "notes_on_the_results": {"notes": ["DFT reaches this structure both by itself and after a learned potential has taken the relaxation's first steps. No distortion of lower symmetry was looked for, except any that an order of spins or orbitals brings, so the crystal may be unstable against one.", "The crystal's relaxation moved far from the starting structure.", "Through its 6 Cl, Bi shares corners with 3 Au. Through its 3 Cl, Au shares corners with 3 Bi. That count leaves out K.", "Another structure of this formula, one from the Materials Project in space group Fm-3m, lies 81 meV per atom above the crystal.", "No moments survive from a start with parallel spins.", "The band gap is indirect, from a point near k = (0.15, −0.41, 0.69) to the zone-boundary point k = (0, 0, 0.5). The least direct gap lies at the zone-boundary point k = (0, 0, 0.5). Here k is in the reciprocal axes of the conventional cell."], "on_the_method": {"known_error": "On compounds with a large volume per atom in our tests, it missed measured formation enthalpies by 0.06 eV per atom and volumes by 1.7% on average. Its competing phases and elements may have used any of our builds. Put on one zero, their energies agreed within 0.13 meV per atom in nine of ten, but about one magnetic run in fifty ended in another state."}}, "run_times": {"relaxation_and_ground_state": ["The learned potential PET-MAD, first guess at the structure, which DFT may not use (10 atoms): 11 s on 4 vCPUs (AMD EPYC).", "r²SCAN+rVV10 single point, 3 runs (10 atoms, 3×3×3 k-mesh): from 11 s to 22 s (spin-polarised) on 4 vCPUs (Intel Xeon), summing to 54 s.", "r²SCAN+rVV10 single point (10 atoms, 5×5×5 k-mesh): 12 s on 16 vCPUs (Intel Xeon).", "r²SCAN+rVV10 relaxation, 4 runs (10 atoms, 3×3×3 k-mesh): from 7 s (2 steps) to 16 s (8 steps) on 16 vCPUs (Intel Xeon), summing to 44 s.", "r²SCAN+rVV10 single point with band energies, 2 runs (10 atoms, 3×3×3 k-mesh): 16 s (bands at 156 k-points) and 16 s (bands at 89 k-points) on 16 vCPUs (Intel Xeon).", "r²SCAN+rVV10 single point with band energies (10 atoms, 3×3×3 k-mesh, bands at 30 k-points): 27 s on 4 vCPUs (Intel Xeon).", "r²SCAN+rVV10+SOC single point with band energies, 2 runs (10 atoms, 3×3×3 k-mesh): 13 s (bands at 13 k-points) and 21 s (with a search for the band edges over many further k-points) on 16 vCPUs (Intel Xeon).", "Together these used 39 vCPU-minutes."]}}